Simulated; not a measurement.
{"formula": "Ca3Cu7Al2", "space_group": "R-3m", "property": "plasma frequency and Fermi velocity", "method": {"name": "r²SCAN", "program": "The DFT code and BoltzTraP2 26.3.1", "known_error": "In our tests on 28 metals, its plasma frequencies missed the measured ones by 13% in the median and were mostly too high, most of all in the magnets Fe and FeSn, at 1.7 and 2.6 times the measured."}, "notes": ["BoltzTraP2 interpolated the bands from 826 irreducible k-points. The sums over the Fermi surface are at 300 K, without spin–orbit coupling. The plasma frequency is Drude's, unscreened. All electrons are taken to have one mean free path λ, which isn't calculated. Correlations that make electrons heavier are left out."], "structure": {"cell": {"a": 5.27, "c": 24.696}, "sites": [["Ca", "3a", 0, 0, 0], ["Ca", "6c", 0, 0, 0.1415], ["Cu", "3b", 0, 0, 0.5], ["Cu", "18h", 0.1638, 0.8362, 0.4147], ["Al", "6c", 0, 0, 0.3315]], "relaxed_in": "r²SCAN", "starting_structure": "a calculated one from the Alexandria database"}, "values": {"plasma_frequency_eV": 3.99, "rms_fermi_velocity_1e5_m_per_s": 5.18, "resistivity_times_mean_free_path_1e-16_ohm_m2": 18.0, "lowest_plasma_frequency_eV": 3.8, "highest_plasma_frequency_eV": 4.34, "resistivity_times_mean_free_path_along_best_axis_1e-16_ohm_m2": 15.3, "resistivity_times_mean_free_path_along_worst_axis_1e-16_ohm_m2": 19.7}, "ground_state": {"method": "r²SCAN", "program": "dft", "energy_above_hull_meV_per_atom": 37, "magnetic_order": "none"}, "notes_on_the_results": {"notes": ["The plasma frequency is 3.80 eV in the ab plane and 4.34 along c, with a root mean square of 3.99. On their own k-mesh, these sums have 0.37 states per eV and atom at the Fermi level.", "The resistivity times λ is 19.7 × 10⁻¹⁶ Ω m² in the ab plane and 15.3 along c, with a harmonic mean of 18.0."]}, "run_times": {"this_property": ["r²SCAN single point with band energies (12 atoms, 256 k-points, bands at 48 k-points): 32 s on 4 vCPUs (Intel Xeon).", "r²SCAN single point with band energies, 6 runs (12 atoms, 256 k-points): from 23 s (bands at 132 k-points) to 45 s (bands at 826 k-points) on 16 vCPUs, summing to 3.8 min.", "BoltzTraP2, band interpolation and Boltzmann transport, 4 runs (12 atoms, 7 bands): from 8 s (48 irreducible k-points) to 10 s (826 irreducible k-points) on 4 vCPUs (Intel Xeon), summing to 36 s.", "Together these used 65 vCPU-minutes."]}}